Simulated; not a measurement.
{"formula": "Ba4Ga2O7", "space_group": "P2_1/c", "property": "refractive index and optical absorption", "method": {"name": "r²SCAN by independent particles, moved to HSE06's gap, without excitons, local fields, phonons or spin–orbit coupling", "program": "dft", "known_error": "In our tests on 54 crystals with direct gaps over 1.2 eV, it missed the refractive index measured below the gap by 3% on average, while Abbe numbers were about a quarter too high, and absorption near the edge was often only half the measured."}, "notes": ["The remaining notes are on the crystal's structure and ground state.", "The gap in r²SCAN is typically 20 to 30% too narrow, by our tests."], "structure": {"cell": {"a": 17.72, "b": 10.683, "c": 7.293, "beta": 98.77}, "sites": [["Ba", "4e", 0.0773, 0.0841, 0.6754], ["Ba", "4e", 0.0964, 0.7144, 0.5066], ["Ba", "4e", 0.2452, 0.2142, 0.9566], ["Ba", "4e", 0.2503, 0.5452, 0.7945], ["Ba", "4e", 0.4043, 0.7365, 0.5486], ["Ba", "4e", 0.4194, 0.1044, 0.6696], ["Ga", "4e", 0.0661, 0.0737, 0.2036], ["Ga", "4e", 0.2652, 0.5599, 0.299], ["Ga", "4e", 0.4106, 0.071, 0.187], ["O", "2a", 0, 0, 0], ["O", "4e", 0.0064, 0.6559, 0.1816], ["O", "4e", 0.1001, 0.5682, 0.8381], ["O", "4e", 0.1418, 0.1848, 0.1793], ["O", "4e", 0.1827, 0.5344, 0.4186], ["O", "4e", 0.2609, 0.0613, 0.6176], ["O", "4e", 0.2842, 0.7196, 0.2319], ["O", "4e", 0.3445, 0.1773, 0.2837], ["O", "4e", 0.3524, 0.0023, 0.9682], ["O", "4e", 0.4254, 0.5638, 0.8481], ["O", "4e", 0.4946, 0.1603, 0.1497]], "relaxed_in": "r²SCAN", "starting_structure": "a measured one from the Crystallography Open Database"}, "values": {"refractive_index_at_long_wavelengths": 1.87, "electronic_permittivity": 3.51, "refractive_index_at_589_nm": 1.91, "refractive_index_at_589_nm_by_polarisation": {"at 35° from c": 1.9, "at 26° from a": 1.9, "along b": 1.91}, "birefringence_at_long_wavelengths": 0.013, "birefringence_at_589_nm": 0.013, "abbe_number": 38, "onset_of_direct_absorption_at_1_per_μm_eV": 5.14, "onset_above_band_gap_eV": 0.09, "onset_of_direct_absorption_at_10_per_μm_eV": 5.96, "direct_absorption_at_589_nm_per_μm": 0, "efficiency_of_an_ideal_solar_cell_0.5_μm_thick_by_direct_absorption_percent": 0.0}, "ground_state": {"method": "r²SCAN", "program": "dft", "energy_above_hull_meV_per_atom": 0, "magnetic_order": "none"}, "notes_on_the_results": {"notes": ["Every transition is moved up by 0.92 eV, which makes the least direct gap 5.08 eV, as in HSE06. The band gap in HSE06 is 5.04 eV, and without phonons nothing is absorbed between the two.", "The transition across r²SCAN's least direct gap, at Γ, is allowed: its Kane energy 2|p|²/m is 2.22 eV, as a mean over polarisations. That is summed over the 3 transitions within about 0.03 eV of the lowest. Another strong transition lies only 0.11 eV higher, and isn't counted.", "Some polarisation reaches 1 per μm at 5.10 eV, and at 5.20 eV all of them do, a spread of 0.10 eV. The first polarisation lies at 27° from c and the last at 35° from a, 90° apart.", "Up to 12 eV, the mean ε₂, smoothed, has a peak of 4.4 at 7.4 eV.", "The onsets share the error of HSE06's gap. In our tests on crystals other than halides to which it gave 4 to 6 eV, HSE06 missed 14 measured band gaps by 0.4 eV on average, nearly always too narrow, and 28 edges of absorption by as much, either way."]}, "run_times": {"this_property": ["HSE06 single point with band energies (78 atoms, 4 k-points, bands at 1 k-point): 72 s on 32 vCPUs (AMD EPYC).", "r²SCAN single point with independent-particle optics (78 atoms, 16 k-points, 390 empty bands): 31 min on 32 vCPUs (AMD EPYC).", "r²SCAN single point with independent-particle optics (78 atoms, 16 k-points, 1 k-point for the optics, 266 empty bands): 1.9 min on 16 vCPUs (AMD EPYC).", "Together these used 18 vCPU-hours."]}}